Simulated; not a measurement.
{"formula": "FeTe2", "space_group": "Pnnm", "property": "point defect", "of": {"defect": "I on Te's site"}, "method": {"name": "r²SCAN supercell at one k-point, searched from several starting structures in PBEsol, corrected for its size, and set against HSE06's band edges", "program": "VASP 6.6.1, with our DFT code for the band edges and the permittivity, and pydefect 0.10.1 for the correction", "known_error": "Twenty donors' levels were 0.15 eV from measured ones on average, but the seven deeper than 0.1 eV were 0.4 off and the worst 1.4; formation energies were 0.5 eV off for Schottky and Frenkel pairs, nearly all in halides, and a like calculation of neutral oxygen vacancies was 0.8 eV off."}, "notes": ["Charges from +1 to −1 were calculated, in a supercell of 48 atoms whose images lie 10.5 Å apart. There, at one mean-value k-point, away from Γ, VASP relaxed ten defect structures with PBEsol, and then, with r²SCAN, the best at each charge that the defect held. A relaxation stops, often at its first step in the second functional, once it is predicted to gain under 4 meV more in the first or 8 meV in the second, and that gain is counted. One that runs out of steps may have up to 50 meV left. The size correction (after Kumagai and Oba) uses a static permittivity of 21 to 32 by axis.", "I₂ is taken as no richer than at 1000 K and 1 bar, and all else is at 0 K.", "Only the nearest neighbours are listed, so longer bonds may be left out. HSE06 may make the gap of a non-magnetic compound of Fe far too wide, as it does pyrite's by over 1 eV, so levels may lie nearer one edge or both than is given. The edges' error also passes into the formation energies of charged states, and of those with a shallow or localised carrier."], "caution": "Some of these results are doubtful; see the notes after them.", "structure": {"cell": {"a": 5.246, "b": 6.246, "c": 3.88}, "sites": [["Fe", "2a", 0, 0, 0], ["Te", "4g", 0.2241, 0.363, 0]], "relaxed_in": "r²SCAN", "starting_structure": "a calculated one from the Materials Project"}, "values": {"host_band_gap_eV": 1.09, "stable_charges": [1, 0], "further_charges_may_be_stable": true, "transition_levels": [{"charges": "+1/0", "above_valence_band_eV": 1.08, "below_conduction_band_eV": 0.01, "kind": "shallow donor"}], "formation_energy_with_fermi_level_at_valence_band_top_eV": {"+1": 1.73, "0": 2.8}, "formation_energy_with_fermi_level_in_mid_gap_eV": 2.27, "growth_for_these_energies": {"favours_the_defect": "most", "chemical_potentials_from_elements_at_0_K_eV": {"I": -1.06, "Te": 0.0}, "in_equilibrium_with": ["the phases into which the crystal would decompose, in its place", "I₂ gas at 1000 K and 1 bar", "elemental Te"]}}, "ground_state": {"method": "r²SCAN", "program": "our DFT code", "energy_above_hull_meV_per_atom": 25, "magnetic_order": "none"}, "notes_on_the_results": {"notes": ["Aligned by the mean electrostatic potential, HSE06's valence-band top lies 0.34 eV below r²SCAN's, and its conduction-band bottom 0.35 eV above r²SCAN's, whose gap is 0.40 eV with the supercell's settings. These values leave out spin–orbit coupling, which narrows the ground state's gap by 0.02 eV. Unless it is said below, a deep level stays put while those edges move, so its depth changes by that edge's shift.", "The level (+1/0) is shallow: no deeper state of its electron was found by a search that began in PBEsol, and a hydrogen-like model with a calculated band mass of 0.71 free-electron masses binds it by roughly 0.014 eV.", "At a charge of +1, it has 3 Fe at 2.55 to 2.58 Å and 1 Te at 3.04 Å, where Te had 3 Fe at 2.56 Å and 1 Te at 2.91 Å.", "These energies put the crystal 25 meV per atom above its competing phases of other formulas, which is within the functional's error, so it is taken as level with them, which narrows the chemical potentials' range or fixes them.", "This method can miss carriers that trap themselves on low-spin Co in its oxides, so it may miss one on Fe here, and a shallow level may in truth be deep. At a charge of −1 the extra electrons spread widely from each of the search's usual starting structures that settled in PBEsol, whose conduction band lies too low. So four distorted starting structures were relaxed again at a k-point where that band lies 0.17 eV higher. None gave a settled structure with those electrons localised in the gap. A DX centre isn't ruled out.", "The remaining notes are on the crystal's structure and ground state.", "In r²SCAN, a gap as narrow as this crystal's is often half the real one, or less."]}, "run_times": {"this_property": ["Our DFT code, r²SCAN single point (6 atoms, 72 k-points): 6 s on 4 vCPUs (AMD EPYC).", "Our DFT code, HSE06 single point with band energies (6 atoms, 175 k-points, bands at 8 k-points): 2.1 min on 16 vCPUs (AMD EPYC).", "Our DFT code, r²SCAN single point with band energies (6 atoms, 180 k-points, bands at 4 k-points): 8 s on 4 vCPUs (AMD EPYC).", "Our DFT code, r²SCAN DFPT Γ-point phonons, permittivity and Born charges with their ground state (6 atoms, 200 k-points, further k-points of its own for the field's response): 41 s on 16 vCPUs (AMD EPYC).", "pydefect, finite-size charge corrections, 9 runs: 2 to 3 s each on 4 vCPUs (AMD EPYC), summing to 21 s.", "Its runs, timed or not, include those on the perfect crystal, and any on an element, but not those behind its hull of competing phases."]}}